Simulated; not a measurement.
{"formula": "CaZrNi2As2", "space_group": "P6_3/mmc", "property": "electric field gradients and quadrupole couplings", "method": {"name": "r²SCAN", "program": "our DFT code", "known_error": "In our tests on 74 crystals, 83 quadrupole couplings of various elements lay typically 10% from the measured ones, and within 25% four times in five, though small ones can be far off."}, "notes": ["The gradients are for atoms at rest. Vzz is the tensor's principal value of largest size. A coupling is the size of eQVzz/h, for the isotope's tabulated quadrupole moment Q (Stone, IAEA, INDC(NDS)-0833, 2021).", "The gradient at Ni is less sure than the known error says. In our repeats of gradients over 0.3 × 10²¹ V/m² that passed our other checks, our DFT code's and VASP's sizes differed by over a quarter at 17 of 48 sites of Ni and 12 of 44 of Ir, against 4% of all others."], "caution": "Some of these results are doubtful; see the notes after them.", "structure": {"cell": {"a": 3.962, "c": 15.479}, "sites": [["Ca", "2b", 0, 0, 0.25], ["Zr", "2a", 0, 0, 0], ["Ni", "4f", "1/3", "2/3", 0.1067], ["As", "4f", "1/3", "2/3", 0.6164]], "relaxed_in": "r²SCAN", "starting_structure": "a calculated one, made by putting other elements into a structure from the Materials Project or the Crystallography Open Database and relaxing it with the learned potential PET-OMat"}, "values": {"sites": {"Ca": {"Vzz_1e21_V_per_m2": -0.5, "asymmetry": 0.0, "isotope": "43Ca", "quadrupole_coupling_size_MHz": 0.495, "highest_NQR_line_MHz": 0.106}, "Zr": {"Vzz_1e21_V_per_m2": 0.66, "asymmetry": 0.0, "isotope": "91Zr", "quadrupole_coupling_size_MHz": 2.8, "highest_NQR_line_MHz": 0.841}, "Ni": {"Vzz_1e21_V_per_m2": 2.75, "asymmetry": 0.0, "isotope": "61Ni", "quadrupole_coupling_size_MHz": 10.8, "highest_NQR_line_MHz": 5.4}, "As": {"Vzz_1e21_V_per_m2": 0.0}}}, "ground_state": {"method": "r²SCAN", "program": "our DFT code", "energy_above_hull_meV_per_atom": 0, "magnetic_order": "none"}, "notes_on_the_results": {"notes": ["At As, Vzz is under 0.005 in size, and is counted as zero.", "At Ca, Zr and Ni, a coarser mesh of k-points may change the gradient by up to a quarter, or by 0.04 × 10²¹ V/m² where it is small."]}, "run_times": {"this_property": ["Our DFT code, r²SCAN single point with electric field gradients (12 atoms, 1,280 k-points): 11 s on 16 vCPUs (AMD EPYC).", "Our DFT code, r²SCAN single point with electric field gradients (12 atoms, 588 k-points): 29 s on 4 vCPUs (AMD EPYC).", "Together these used 4.9 vCPU-minutes."]}}